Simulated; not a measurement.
{"formula": "Mn3RuS6", "space_group": "R-3", "property": "plasma frequency and Fermi velocity", "method": {"name": "r²SCAN", "program": "The DFT code and BoltzTraP2 26.3.1", "known_error": "In our tests on 28 metals, its plasma frequencies missed the measured ones by 13% in the median and were mostly too high, most of all in the magnets Fe and FeSn, at 1.7 and 2.6 times the measured."}, "notes": ["BoltzTraP2 interpolated the bands from 568 irreducible k-points. The sums over the Fermi surface are at 300 K, without spin–orbit coupling. The plasma frequency is Drude's, unscreened. All electrons are taken to have one mean free path λ, which isn't calculated. Correlations that make electrons heavier are left out.", "These are the figures of the magnetic order that is given, and can change much with that order.", "The remaining notes are on the crystal's structure and ground state.", "Without a U, r²SCAN can turn an insulating sulfide or selenide with moments into a metal, as r²SCAN did GaV₄S₈ in our tests, though most such metals had no gap in HSE06 either.", "r²SCAN can give a metal moments that are too large, or that the real one lacks, and can choose the wrong order."], "caution": "The crystal's structure or ground state is in some doubt; see the notes after the results.", "structure": {"cell": {"a": 6.043, "c": 16.329}, "sites": [["Mn", "3a", 0, 0, 0], ["Mn", "6c", 0, 0, 0.3248], ["Ru", "3b", 0, 0, 0.5], ["S", "18f", 0.0084, 0.3457, 0.2507]], "relaxed_in": "r²SCAN", "starting_structure": "a calculated one from the Alexandria database"}, "values": {"plasma_frequency_eV": 1.94, "rms_fermi_velocity_1e5_m_per_s": 2.66, "resistivity_times_mean_free_path_1e-16_ohm_m2": 37.2, "lowest_plasma_frequency_eV": 1.81, "highest_plasma_frequency_eV": 2.16, "resistivity_times_mean_free_path_along_best_axis_1e-16_ohm_m2": 30.4, "resistivity_times_mean_free_path_along_worst_axis_1e-16_ohm_m2": 41.9, "spin_polarisation_of_current_percent": 100}, "ground_state": {"method": "r²SCAN", "program": "dft", "energy_above_hull_meV_per_atom": 126, "magnetic_order": "ferromagnetic"}, "notes_on_the_results": {"notes": ["The plasma frequency is 1.81 eV in the ab plane and 2.16 along c, with a root mean square of 1.94.", "The resistivity times λ is 41.9 × 10⁻¹⁶ Ω m² in the ab plane and 30.4 along c, with a harmonic mean of 37.2.", "The mean plasma frequency is 1.94 eV for the majority spin and 0.00 eV for the minority spin, which add in squares. In these sums the two spins have 0.35 and 0.00 states per eV and atom. With one relaxation time, the current's spin polarisation is 100%, in favour of the majority spin.", "The remaining notes are on the crystal's structure and ground state.", "The Mn ions lie on a symmetry axis and, by a rough count from the net moment, may have their d level partly filled, and no run started from a Jahn–Teller distortion that alternates from ion to ion. So r²SCAN could have missed a gap that needs such a distortion, or an order of the orbitals or charges."]}, "run_times": {"this_property": ["r²SCAN single point with band energies, 5 runs (10 atoms, 8×8×8 k-mesh, spin-polarised): from 15 s (bands at 78 k-points) to 31 s (bands at 568 k-points) on 16 vCPUs (AMD EPYC), summing to 2.1 min.", "BoltzTraP2, band interpolation and Boltzmann transport, 3 runs (10 atoms, 8 bands): from 5 s (226 irreducible k-points) to 6 s (568 irreducible k-points) on 4 vCPUs (AMD EPYC), summing to 17 s.", "Together these used 35 vCPU-minutes."]}}